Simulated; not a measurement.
{"formula": "SiSF2", "space_group": "Pnna", "property": "dielectric response", "method": {"name": "r²SCAN perturbation theory for the field, and r²SCAN+rVV10 finite displacements for the vibrations, at 0 K", "program": "dft", "known_error": "In our tests against measurements, in r²SCAN, electronic permittivities of main-group and closed-shell compounds were typically 4% too high (65 crystals)."}, "notes": ["The indices and the reflectance, at normal incidence, hold well below the gap and above the vibrations, and the polarisability is by Clausius and Mossotti's relation. A single permittivity is a mean over directions, and the single index and the reflectance follow from the mean electronic permittivity. The principal indices are listed lowest first, and the birefringence is their spread.", "Tensors have x along a and y in the plane of a and b, and a Born tensor is that of the atom at its site's listed position, with a row for each direction of the field.", "The listed frequencies are harmonic, at Γ and transverse, with each degenerate set given once, and a negative one is imaginary. Stability away from Γ wasn't calculated.", "The remaining notes are on the crystal's structure and ground state.", "The gap of a halide in r²SCAN+rVV10 is typically 25 to 35% too narrow, by our tests."], "caution": "Some of these results are doubtful; see the notes after them.", "values": {"static_permittivity": null, "electronic_permittivity": 2.54, "ionic_permittivity": null, "refractive_index": 1.59, "principal_refractive_indices": [1.502, 1.602, 1.671], "birefringence": 0.168, "reflectance_below_the_gap": 0.052, "electronic_polarisability_Å3_per_formula_unit": 5.93, "static_permittivity_tensor": null, "electronic_permittivity_tensor": [[2.57, 0, 0], [0, 2.79, 0], [0, 0, 2.26]], "born_charges_e": [{"site": "Si", "mean": 2.71, "tensor": [[2.22, -0.44, 0], [-1.11, 3.2, 0], [0, 0, 2.7]]}, {"site": "S", "mean": -0.92, "tensor": [[-0.74, 0, 0], [0, -1.39, -0.66], [0, -0.41, -0.63]]}, {"site": "F", "mean": -0.89, "tensor": [[-0.74, 0.09, 0.33], [-0.01, -0.9, -0.22], [0.33, -0.23, -1.04]]}], "infrared_active_frequencies_cm-1": [-26, 92, 115, 140, 219, 224, 235, 282, 295, 302, 475, 501, 628, 843, 947, 959], "permittivity_that_each_adds": null, "other_optical_frequencies_cm-1": [-6, 30, 49, 50, 138, 150, 156, 156, 185, 194, 206, 228, 235, 255, 298, 313, 315, 347, 350, 446, 449, 489, 501, 630, 891, 894, 898, 953, 969], "highest_polar_longitudinal_frequency_cm-1": 975}, "structure": {"cell": {"a": 5.576, "b": 4.637, "c": 11.342}, "sites": [["Si", "4c", 0.25, 0, 0.151], ["S", "4d", 0.0044, 0.25, 0.25], ["F", "8e", 0.0916, 0.7005, 0.4297]], "relaxed_in": "r²SCAN+rVV10", "starting_structure": "a calculated one from the Alexandria database"}, "ground_state": {"method": "r²SCAN+rVV10", "program": "dft", "energy_above_hull_meV_per_atom": 44, "magnetic_order": "none"}, "notes_on_the_results": {"notes": ["The static permittivity is too unsure to count as a result. A polar vibration, at 26i cm⁻¹, is too near zero to tell whether the crystal would distort, since for such a vibration a real frequency under 27 cm⁻¹ can't be told from an imaginary one. From the electrons and the real vibrations alone, the static permittivity would be 3.11 along a, 4.86 along b and 3.17 along c, with a mean of 3.71.", "The lowest optical vibration's kinetic energy is 65% F, 23% S and 12% Si, and the highest one's 51% Si and 49% F.", "The structure's symmetry forbids piezoelectricity."]}, "run_times": {"this_property": ["r²SCAN+rVV10 finite-difference Γ-point phonons with their ground state (16 atoms, 40 k-points): 58 s on 16 vCPUs (Intel Xeon).", "r²SCAN DFPT permittivity and Born charges with their ground state (16 atoms, 40 k-points, further k-points of its own for the field's response): 13 s on 16 vCPUs (AMD EPYC).", "Together these used 19 vCPU-minutes."]}}